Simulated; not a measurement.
{"material": "amorphous Si₁O₁.₄₅N₀.₃₆ on SiGe", "family": "amorphous insulators on silicon, germanium and other cubic channels", "design": {"channel": "SiGe", "host": "Si", "guest": "Si", "share": 0.3, "nitrogen": 0.2}, "what": "one periodic stack of amorphous Si₁O₁.₄₅N₀.₃₆ and SiGe(001), with two interfaces", "formula": "Ge44N20O84Si93", "method": "A stack is periodic, with two abrupt interfaces on SiGe(001), and has no native oxide, interlayer, hydrogen or fixed charge. The insulator has just enough extra anions to take the electrons of the faces' cut bonds. The channel is an unstrained, ordered cell of eight atoms, and not a random alloy. The insulator was melted and quenched between the faces by the learned potential PET-MAD, with every mass set to 25 u, under restraints that keep the channel whole, its back bonds free of anions, the anions apart and the film unpolarised. Then r²SCAN relaxed it for up to about eight steps at one k-point, with the channel's inner planes held, and lined up the two sides by the potentials at their atoms. The insulator's edges are medians over 6 cells of the glass alone, which PET-MAD quenched and r²SCAN relaxed. They are from PBE0 with 1/ε∞ of exact exchange, in one snapshot of PET-MAD's zero-point and 300 K vibrations. The channel's edges are HSE06's at r²SCAN's lattice, with the valence edge raised as spin–orbit coupling raises r²SCAN's. The code is our DFT code, but for the channel's lattice and spin–orbit shift and the glass's ε∞, which are VASP's.", "check_against_measurements": {"summary": "This method failed its check, against internal photoemission from one group on 12 channels and photoemission from seven groups on silicon. Between channels, a change in the insulator's conduction edge over the channel's valence edge was 0.68 eV off (root mean square), where 0.5 was allowed and predicting no change gives 0.70. A change of insulator was 0.69 eV off for electrons, against 0.64, and 0.87 for holes, against 0.92. Without silica, both were about twice as far off as predicting no change. Against internal photoemission, the conduction edges of insulators other than silica lay 0.5 eV too low on silicon, on average, and 0.5 eV too high on germanium. Barriers for holes were 0.7 eV too high on average, and Al₂O₃'s and HfO₂'s on silicon 0.9 to 2.3 eV too high. Nine of the alloy channels weren't compared, SiGe among them. The channel's gap, which the barrier for electrons subtracts, is unchecked, as are the density, the permittivity and the bonds.", "properties": {}}, "caveats": ["The potential feels no long-range field, and it sets where the ions near the interface end up, and so the interface's dipole. Melting eight pairs again in r²SCAN moved their mean barriers by up to 0.7 eV, and the standard errors leave that out.", "A stack has a gap if r²SCAN gives it over 0.3 eV at its one k-point. The others are averaged in, and the mean is unsound if they are the majority.", "By our own rule, a cell is partly crystallised if its cations' strongest Bragg peak is over half a perfect crystal's. Glassy ones have 0.15 to 0.4 of it, and some lie between.", "The hybrid's gaps of these glasses can miss those of real films by about 2 eV either way. Silica's is 9.9 eV against a measured 8.9 (Afanas'ev and Stesmans, 2000)."], "this_stack": {"electron_barrier_ev": null, "hole_barrier_ev": null, "r2scan_gap_at_one_k_point_ev": 0.09}, "mean_of_all_stacks": {"electron_barrier_ev": null, "hole_barrier_ev": null, "percent_with_a_gap": 40.0}, "partly_crystallised": false, "strongest_bragg_peak_of_the_cations": 0.162, "mean_atom_of_the_channel_faces": {"bonds_to_insulator_anions": 2.0, "bonds_to_insulator_cations": 0.125, "bonds_along_the_face": 0.0, "share_with_under_four_bonds": 0.062}, "largest_force_left_ev_angstrom": 0.105, "quench_ps": 13.8, "structure_from_learned_potential": {"lattice_angstrom": [[11.106, 0.0, 0.0], [0.0, 11.106, 0.0], [0.0, 0.0, 32.08]], "sites_fractional": [["Si", 0.9848, 0.9557, 0.4286], ["Ge", 0.2782, 0.2601, 0.4305], ["Si", 0.0735, 0.5417, 0.4453], ["Ge", 0.2507, 0.7461, 0.4144], ["Si", 0.5011, 0.0062, 0.4372], ["Ge", 0.7151, 0.2158, 0.4387], ["Si", 0.4863, 0.4691, 0.4279], ["Ge", 0.759, 0.7503, 0.4345], ["Si", 0.1192, 0.3806, 0.3951], ["Ge", 0.3889, 0.1205, 0.3868], ["Si", 0.1225, 0.8825, 0.3791], ["Ge", 0.3828, 0.6047, 0.3815], ["Si", 0.6276, 0.3648, 0.3886], ["Ge", 0.882, 0.1249, 0.3963], ["Si", 0.6103, 0.8643, 0.3937], ["Ge", 0.89, 0.6115, 0.3917], ["Si", 0.0014, 0.2517, 0.3501], ["Ge", 0.2539, 0.0092, 0.3433], ["Si", 0.9977, 0.7442, 0.3443], ["Ge", 0.2386, 0.4894, 0.3443], ["Si", 0.5058, 0.2492, 0.3445], ["Ge", 0.7432, 0.9986, 0.3505], ["Si", 0.5015, 0.7479, 0.3454], ["Ge", 0.7511, 0.4997, 0.3477], ["Si", 0.1223, 0.125, 0.3029], ["Ge", 0.3778, 0.375, 0.3029], ["Si", 0.1223, 0.625, 0.3029], ["Ge", 0.3778, 0.875, 0.3029], ["Si", 0.6223, 0.125, 0.3029], ["Ge", 0.8778, 0.375, 0.3029], ["Si", 0.6223, 0.625, 0.3029], ["Ge", 0.8778, 0.875, 0.3029], ["Si", 0.0027, 0.0, 0.2597], ["Ge", 0.2472, 0.25, 0.2597], ["Si", 0.0027, 0.5, 0.2597], ["Ge", 0.2472, 0.75, 0.2597], ["Si", 0.5027, 0.0, 0.2597], ["Ge", 0.7472, 0.25, 0.2597], ["Si", 0.5027, 0.5, 0.2597], ["Ge", 0.7472, 0.75, 0.2597], ["Si", 0.1223, 0.375, 0.2164], ["Ge", 0.3778, 0.125, 0.2164], ["Si", 0.1223, 0.875, 0.2164], ["Ge", 0.3778, 0.625, 0.2164], ["Si", 0.6223, 0.375, 0.2164], ["Ge", 0.8778, 0.125, 0.2164], ["Si", 0.6223, 0.875, 0.2164], ["Ge", 0.8778, 0.625, 0.2164], ["Si", 0.0027, 0.25, 0.1731], ["Ge", 0.2472, 0.0, 0.1731], ["Si", 0.0027, 0.75, 0.1731], ["Ge", 0.2472, 0.5, 0.1731], ["Si", 0.5027, 0.25, 0.1731], ["Ge", 0.7472, 0.0, 0.1731], ["Si", 0.5027, 0.75, 0.1731], ["Ge", 0.7472, 0.5, 0.1731], ["Si", 0.1223, 0.125, 0.1298], ["Ge", 0.3778, 0.375, 0.1298], ["Si", 0.1223, 0.625, 0.1298], ["Ge", 0.3778, 0.875, 0.1298], ["Si", 0.6223, 0.125, 0.1298], ["Ge", 0.8778, 0.375, 0.1298], ["Si", 0.6223, 0.625, 0.1298], ["Ge", 0.8778, 0.875, 0.1298], ["Si", 0.0048, 0.0055, 0.0875], ["Ge", 0.2478, 0.2519, 0.0864], ["Si", 0.9941, 0.5112, 0.0862], ["Ge", 0.2455, 0.7508, 0.083], ["Si", 0.4985, 0.0037, 0.0869], ["Ge", 0.748, 0.2557, 0.0851], ["Si", 0.496, 0.501, 0.0825], ["Ge", 0.7469, 0.7493, 0.087], ["Si", 0.1064, 0.373, 0.0494], ["Ge", 0.3901, 0.1389, 0.0422], ["Si", 0.1216, 0.8911, 0.0419], ["Ge", 0.3661, 0.6246, 0.0347], ["Si", 0.6272, 0.3788, 0.0394], ["Ge", 0.8923, 0.1371, 0.0444], ["Si", 0.6165, 0.8726, 0.0463], ["Ge", 0.879, 0.6435, 0.0382], ["Si", 0.9861, 0.1784, 0.9774], ["Ge", 0.2432, 0.0354, 0.9983], ["Si", 0.9661, 0.8193, 0.9975], ["Ge", 0.1961, 0.4969, 0.9977], ["Si", 0.5506, 0.2165, 0.9969], ["Ge", 0.7539, 0.0019, 0.0099], ["Si", 0.527, 0.7398, 0.9975], ["Ge", 0.7419, 0.5205, 0.9938], ["O", 0.3838, 0.7338, 0.8788], ["Si", 0.8545, 0.0961, 0.7598], ["O", 0.2601, 0.8463, 0.7896], ["N", 0.196, 0.7328, 0.6604], ["O", 0.7437, 0.1651, 0.7798], ["O", 0.9726, 0.5101, 0.48], ["Si", 0.8948, 0.984, 0.9229], ["Si", 0.4674, 0.3397, 0.8241], ["O", 0.0051, 0.318, 0.6634], ["O", 0.9666, 0.781, 0.6913], ["O", 0.6062, 0.473, 0.6722], ["O", 0.2462, 0.254, 0.756], ["O", 0.0842, 0.3253, 0.8158], ["O", 0.523, 0.0491, 0.6088], ["O", 0.2575, 0.6605, 0.9396], ["Si", 0.9459, 0.2901, 0.8088], ["Si", 0.7652, 0.9425, 0.5681], ["Si", 0.5252, 0.5914, 0.6798], ["Si", 0.5109, 0.9731, 0.7265], ["O", 0.1257, 0.713, 0.7457], ["O", 0.2679, 0.0562, 0.5451], ["O", 0.1031, 0.3678, 0.9037], ["O", 0.9002, 0.9838, 0.5793], ["O", 0.1986, 0.5189, 0.6136], ["Si", 0.0842, 0.6938, 0.6927], ["Si", 0.8505, 0.2501, 0.899], ["O", 0.2747, 0.4003, 0.9625], ["Si", 0.2158, 0.8359, 0.6194], ["Si", 0.8328, 0.5147, 0.7618], ["O", 0.3037, 0.4832, 0.8874], ["O", 0.2376, 0.0763, 0.8087], ["O", 0.9685, 0.5331, 0.6348], ["O", 0.8515, 0.3939, 0.7925], ["O", 0.7008, 0.0574, 0.5449], ["Si", 0.9323, 0.5929, 0.5203], ["O", 0.6348, 0.6452, 0.9905], ["O", 0.7874, 0.9524, 0.8909], ["Si", 0.2119, 0.3589, 0.7931], ["O", 0.3331, 0.7444, 0.4609], ["O", 0.5946, 0.0948, 0.7259], ["O", 0.4981, 0.8131, 0.9538], ["Si", 0.7472, 0.2934, 0.6118], ["Si", 0.5522, 0.5708, 0.7726], ["O", 0.8705, 0.207, 0.6062], ["O", 0.3307, 0.0343, 0.9501], ["O", 0.9486, 0.7334, 0.504], ["O", 0.1767, 0.7419, 0.5156], ["O", 0.5743, 0.7069, 0.5137], ["Si", 0.7174, 0.7227, 0.5095], ["O", 0.1196, 0.1226, 0.9781], ["O", 0.062, 0.9277, 0.4722], ["O", 0.3232, 0.3332, 0.8255], ["Si", 0.0844, 0.8461, 0.866], ["O", 0.3535, 0.2011, 0.6001], ["O", 0.5934, 0.8665, 0.7508], ["Si", 0.5655, 0.2522, 0.9028], ["Si", 0.6507, 0.7613, 0.7813], ["N", 0.3669, 0.5755, 0.5268], ["O", 0.653, 0.1122, 0.9862], ["Si", 0.4513, 0.9425, 0.6316], ["Si", 0.4944, 0.1737, 0.5848], ["O", 0.7306, 0.2789, 0.6627], ["Si", 0.093, 0.5626, 0.7566], ["O", 0.4951, 0.819, 0.6091], ["O", 0.614, 0.2513, 0.5933], ["Si", 0.2897, 0.9458, 0.825], ["Si", 0.0614, 0.4957, 0.5979], ["N", 0.4899, 0.1252, 0.886], ["N", 0.8356, 0.4544, 0.7101], ["O", 0.7183, 0.2514, 0.4939], ["O", 0.866, 0.8753, 0.4307], ["O", 0.7426, 0.8173, 0.8163], ["O", 0.9639, 0.1799, 0.774], ["N", 0.7061, 0.6081, 0.7663], ["N", 0.0682, 0.5441, 0.7036], ["O", 0.2154, 0.9105, 0.8662], ["Si", 0.3564, 0.1019, 0.508], ["O", 0.3939, 0.3654, 0.441], ["Si", 0.7014, 0.3845, 0.695], ["O", 0.8928, 0.2315, 0.8514], ["O", 0.0423, 0.8383, 0.8163], ["N", 0.3771, 0.0255, 0.7417], ["O", 0.0262, 0.5731, 0.5574], ["N", 0.9112, 0.1389, 0.9315], ["Si", 0.1118, 0.6724, 0.9342], ["O", 0.632, 0.3275, 0.7359], ["O", 0.0601, 0.7833, 0.9606], ["O", 0.8797, 0.3897, 0.9131], ["Si", 0.625, 0.7618, 0.6211], ["N", 0.7845, 0.5945, 0.5279], ["O", 0.0851, 0.7092, 0.8855], ["O", 0.6471, 0.0167, 0.8343], ["N", 0.4874, 0.1589, 0.5305], ["O", 0.4016, 0.9938, 0.4751], ["O", 0.5491, 0.5313, 0.4667], ["O", 0.7167, 0.8747, 0.6102], ["O", 0.6082, 0.7084, 0.6683], ["O", 0.4953, 0.9283, 0.6789], ["Si", 0.9649, 0.9245, 0.7053], ["O", 0.0871, 0.7041, 0.4408], ["O", 0.5288, 0.6941, 0.7994], ["Si", 0.1239, 0.8393, 0.7735], ["Si", 0.2802, 0.6292, 0.6297], ["Si", 0.7054, 0.5258, 0.569], ["Si", 0.3002, 0.1234, 0.7659], ["Si", 0.6146, 0.1993, 0.7596], ["O", 0.09, 0.8792, 0.5993], ["O", 0.2069, 0.5398, 0.4667], ["Si", 0.0078, 0.2515, 0.6167], ["N", 0.299, 0.966, 0.6234], ["O", 0.9556, 0.5866, 0.7742], ["N", 0.616, 0.0887, 0.4577], ["N", 0.0994, 0.1252, 0.6065], ["O", 0.5142, 0.4503, 0.7963], ["Si", 0.9645, 0.4553, 0.6786], ["O", 0.494, 0.6029, 0.921], ["Si", 0.5065, 0.7488, 0.908], ["O", 0.2849, 0.234, 0.9048], ["N", 0.2069, 0.4973, 0.7769], ["N", 0.4885, 0.2489, 0.9496], ["O", 0.2708, 0.1917, 0.4801], ["Si", 0.0101, 0.9964, 0.6118], ["Si", 0.6994, 0.8972, 0.8563], ["O", 0.7593, 0.8467, 0.5303], ["Si", 0.2778, 0.6464, 0.4966], ["N", 0.8679, 0.9207, 0.9722], ["O", 0.0064, 0.9319, 0.8959], ["N", 0.0608, 0.5452, 0.9576], ["N", 0.5138, 0.2012, 0.8018], ["O", 0.4314, 0.9613, 0.8302], ["O", 0.5814, 0.4822, 0.5461], ["Si", 0.5085, 0.572, 0.5157], ["O", 0.0848, 0.9334, 0.7374], ["O", 0.5266, 0.3577, 0.8702], ["Si", 0.6306, 0.1386, 0.5102], ["O", 0.4833, 0.5861, 0.7282], ["Si", 0.3529, 0.6087, 0.9049], ["O", 0.4054, 0.5865, 0.6503], ["Si", 0.5165, 0.0778, 0.8373], ["Si", 0.2454, 0.3704, 0.914], ["Si", 0.0706, 0.7878, 0.4866], ["O", 0.9791, 0.994, 0.6611], ["Si", 0.3861, 0.1471, 0.9252], ["O", 0.7074, 0.2392, 0.9024], ["Si", 0.2508, 0.0937, 0.595], ["O", 0.6644, 0.6479, 0.5945], ["N", 0.7827, 0.4243, 0.5929], ["O", 0.611, 0.8085, 0.8817], ["Si", 0.0054, 0.4161, 0.9373], ["N", 0.8494, 0.9789, 0.7316], ["O", 0.9955, 0.3252, 0.9774], ["O", 0.2861, 0.7319, 0.593], ["O", 0.0565, 0.3551, 0.5854]]}, "structure_after_r2scan": {"lattice_angstrom": [[11.106, 0.0, 0.0], [0.0, 11.106, 0.0], [0.0, 0.0, 32.08]], "sites_fractional": [["Si", 0.9851, 0.9542, 0.4304], ["Ge", 0.2792, 0.2603, 0.434], ["Si", 0.0897, 0.5332, 0.4498], ["Ge", 0.2546, 0.7448, 0.4167], ["Si", 0.4989, 0.0066, 0.4391], ["Ge", 0.7149, 0.2119, 0.4417], ["Si", 0.4854, 0.4677, 0.4296], ["Ge", 0.7578, 0.754, 0.4381], ["Si", 0.1223, 0.3834, 0.3951], ["Ge", 0.3851, 0.1201, 0.3877], ["Si", 0.1231, 0.8805, 0.3816], ["Ge", 0.3838, 0.6047, 0.3833], ["Si", 0.6256, 0.3599, 0.3913], ["Ge", 0.8827, 0.1256, 0.3993], ["Si", 0.611, 0.8649, 0.3937], ["Ge", 0.8681, 0.6256, 0.3885], ["Si", 0.9999, 0.2515, 0.351], ["Ge", 0.2515, 0.0062, 0.3437], ["Si", 0.9997, 0.7443, 0.3449], ["Ge", 0.2412, 0.4915, 0.3445], ["Si", 0.5042, 0.2484, 0.3452], ["Ge", 0.7451, 0.9997, 0.3514], ["Si", 0.5017, 0.7472, 0.3457], ["Ge", 0.7451, 0.4924, 0.3474], ["Si", 0.1223, 0.125, 0.3029], ["Ge", 0.3778, 0.375, 0.3029], ["Si", 0.1223, 0.625, 0.3029], ["Ge", 0.3778, 0.875, 0.3029], ["Si", 0.6223, 0.125, 0.3029], ["Ge", 0.8778, 0.375, 0.3029], ["Si", 0.6223, 0.625, 0.3029], ["Ge", 0.8778, 0.875, 0.3029], ["Si", 0.0027, 0.0, 0.2597], ["Ge", 0.2472, 0.25, 0.2597], ["Si", 0.0027, 0.5, 0.2597], ["Ge", 0.2472, 0.75, 0.2597], ["Si", 0.5027, 0.0, 0.2597], ["Ge", 0.7472, 0.25, 0.2597], ["Si", 0.5027, 0.5, 0.2597], ["Ge", 0.7472, 0.75, 0.2597], ["Si", 0.1223, 0.375, 0.2164], ["Ge", 0.3778, 0.125, 0.2164], ["Si", 0.1223, 0.875, 0.2164], ["Ge", 0.3778, 0.625, 0.2164], ["Si", 0.6223, 0.375, 0.2164], ["Ge", 0.8778, 0.125, 0.2164], ["Si", 0.6223, 0.875, 0.2164], ["Ge", 0.8778, 0.625, 0.2164], ["Si", 0.0027, 0.25, 0.1731], ["Ge", 0.2472, 0.0, 0.1731], ["Si", 0.0027, 0.75, 0.1731], ["Ge", 0.2472, 0.5, 0.1731], ["Si", 0.5027, 0.25, 0.1731], ["Ge", 0.7472, 0.0, 0.1731], ["Si", 0.5027, 0.75, 0.1731], ["Ge", 0.7472, 0.5, 0.1731], ["Si", 0.1223, 0.125, 0.1298], ["Ge", 0.3778, 0.375, 0.1298], ["Si", 0.1223, 0.625, 0.1298], ["Ge", 0.3778, 0.875, 0.1298], ["Si", 0.6223, 0.125, 0.1298], ["Ge", 0.8778, 0.375, 0.1298], ["Si", 0.6223, 0.625, 0.1298], ["Ge", 0.8778, 0.875, 0.1298], ["Si", 0.0058, 0.004, 0.0885], ["Ge", 0.2494, 0.2482, 0.0871], ["Si", 0.9913, 0.5118, 0.0865], ["Ge", 0.2455, 0.749, 0.0842], ["Si", 0.4983, 0.003, 0.0876], ["Ge", 0.7477, 0.2549, 0.0858], ["Si", 0.4963, 0.4985, 0.0828], ["Ge", 0.7473, 0.7478, 0.0874], ["Si", 0.1133, 0.3777, 0.0517], ["Ge", 0.3903, 0.1368, 0.0427], ["Si", 0.1233, 0.8872, 0.0437], ["Ge", 0.3657, 0.6236, 0.0359], ["Si", 0.6271, 0.3765, 0.0401], ["Ge", 0.8881, 0.1306, 0.0458], ["Si", 0.6142, 0.8698, 0.0475], ["Ge", 0.8801, 0.6423, 0.0385], ["Si", 0.9861, 0.1694, 0.9801], ["Ge", 0.2443, 0.0281, 0.0009], ["Si", 0.9714, 0.8143, 0.9993], ["Ge", 0.2031, 0.4932, 0.9986], ["Si", 0.5507, 0.214, 0.9986], ["Ge", 0.7532, 0.9944, 0.0116], ["Si", 0.5246, 0.7358, 0.9997], ["Ge", 0.7404, 0.519, 0.9953], ["O", 0.3869, 0.7207, 0.8806], ["Si", 0.8527, 0.078, 0.7612], ["O", 0.2594, 0.8264, 0.7932], ["N", 0.1991, 0.72, 0.6631], ["O", 0.7417, 0.1467, 0.7811], ["O", 0.9775, 0.5018, 0.4799], ["Si", 0.8949, 0.9754, 0.9246], ["Si", 0.4653, 0.3266, 0.8247], ["O", 0.0028, 0.3078, 0.6642], ["O", 0.9692, 0.7663, 0.6935], ["O", 0.6045, 0.4606, 0.6748], ["O", 0.2372, 0.2353, 0.7586], ["O", 0.081, 0.3065, 0.8193], ["O", 0.5231, 0.0411, 0.6129], ["O", 0.2575, 0.6466, 0.9407], ["Si", 0.9424, 0.2746, 0.8106], ["Si", 0.7666, 0.9345, 0.5707], ["Si", 0.5255, 0.581, 0.6809], ["Si", 0.5074, 0.9585, 0.7288], ["O", 0.1259, 0.6962, 0.7483], ["O", 0.2662, 0.0487, 0.5472], ["O", 0.1054, 0.3623, 0.9071], ["O", 0.8995, 0.9768, 0.5835], ["O", 0.2008, 0.5079, 0.6149], ["Si", 0.0862, 0.6791, 0.6947], ["Si", 0.8493, 0.2422, 0.9017], ["O", 0.2775, 0.3904, 0.9649], ["Si", 0.2148, 0.8256, 0.6224], ["Si", 0.8314, 0.501, 0.7628], ["O", 0.3086, 0.4695, 0.8893], ["O", 0.227, 0.0562, 0.8105], ["O", 0.9719, 0.5246, 0.6356], ["O", 0.8505, 0.3783, 0.7932], ["O", 0.7001, 0.0475, 0.5471], ["Si", 0.9363, 0.5827, 0.5209], ["O", 0.6354, 0.6452, 0.993], ["O", 0.7872, 0.9442, 0.8927], ["Si", 0.2074, 0.341, 0.7956], ["O", 0.3366, 0.7424, 0.4636], ["O", 0.5885, 0.082, 0.7275], ["O", 0.4927, 0.8058, 0.956], ["Si", 0.7462, 0.2839, 0.6134], ["Si", 0.5492, 0.5593, 0.7738], ["O", 0.8693, 0.1988, 0.6069], ["O", 0.3333, 0.0249, 0.9533], ["O", 0.9512, 0.7223, 0.5037], ["O", 0.1775, 0.7394, 0.5175], ["O", 0.581, 0.704, 0.5171], ["Si", 0.7239, 0.716, 0.5124], ["O", 0.1183, 0.1111, 0.9813], ["O", 0.063, 0.9193, 0.4733], ["O", 0.321, 0.3148, 0.8275], ["Si", 0.0818, 0.8332, 0.8679], ["O", 0.3526, 0.1911, 0.6032], ["O", 0.5917, 0.8544, 0.7538], ["Si", 0.5645, 0.2448, 0.904], ["Si", 0.6499, 0.7476, 0.7833], ["N", 0.3738, 0.5816, 0.5322], ["O", 0.6526, 0.109, 0.9902], ["Si", 0.45, 0.932, 0.6338], ["Si", 0.4933, 0.1637, 0.5877], ["O", 0.7296, 0.2657, 0.6643], ["Si", 0.0907, 0.5463, 0.7584], ["O", 0.4946, 0.8097, 0.6108], ["O", 0.6122, 0.2428, 0.5954], ["Si", 0.2867, 0.9294, 0.8274], ["Si", 0.0641, 0.485, 0.5986], ["N", 0.4903, 0.1164, 0.8879], ["N", 0.8351, 0.443, 0.7112], ["O", 0.7177, 0.2444, 0.4974], ["O", 0.8638, 0.8774, 0.434], ["O", 0.7404, 0.8021, 0.8192], ["O", 0.9611, 0.1608, 0.7774], ["N", 0.7041, 0.5939, 0.7689], ["N", 0.0679, 0.5297, 0.7055], ["O", 0.2145, 0.8931, 0.8693], ["Si", 0.3545, 0.0966, 0.5105], ["O", 0.3937, 0.3652, 0.4452], ["Si", 0.7014, 0.3719, 0.6963], ["O", 0.8868, 0.2218, 0.854], ["O", 0.0406, 0.8241, 0.8186], ["N", 0.3747, 0.0078, 0.7464], ["O", 0.0313, 0.5614, 0.5575], ["N", 0.9107, 0.1306, 0.9343], ["Si", 0.1117, 0.6622, 0.9362], ["O", 0.635, 0.3144, 0.7379], ["O", 0.0671, 0.7746, 0.9636], ["O", 0.8823, 0.3793, 0.9176], ["Si", 0.6246, 0.7519, 0.6223], ["N", 0.7895, 0.5858, 0.5299], ["O", 0.0793, 0.6967, 0.8882], ["O", 0.6432, 0.0018, 0.8368], ["N", 0.4865, 0.148, 0.5335], ["O", 0.3986, 0.9915, 0.4762], ["O", 0.5468, 0.5339, 0.468], ["O", 0.7158, 0.8653, 0.6121], ["O", 0.6093, 0.6972, 0.6696], ["O", 0.4894, 0.9128, 0.6815], ["Si", 0.9657, 0.9086, 0.7082], ["O", 0.0921, 0.6909, 0.442], ["O", 0.5276, 0.6811, 0.8018], ["Si", 0.1241, 0.8221, 0.7759], ["Si", 0.2814, 0.619, 0.6308], ["Si", 0.7069, 0.5165, 0.5705], ["Si", 0.2866, 0.1023, 0.7669], ["Si", 0.6135, 0.1858, 0.7609], ["O", 0.0868, 0.8668, 0.6038], ["O", 0.2173, 0.5336, 0.4733], ["Si", 0.0066, 0.2414, 0.6175], ["N", 0.2977, 0.9561, 0.6258], ["O", 0.9537, 0.5718, 0.7762], ["N", 0.6157, 0.0837, 0.4602], ["N", 0.0989, 0.1147, 0.6098], ["O", 0.5065, 0.4385, 0.7966], ["Si", 0.9638, 0.4452, 0.6791], ["O", 0.4939, 0.5928, 0.9253], ["Si", 0.5067, 0.7378, 0.9107], ["O", 0.2818, 0.221, 0.9084], ["N", 0.2015, 0.4805, 0.7807], ["N", 0.4881, 0.2408, 0.9511], ["O", 0.2702, 0.1898, 0.4833], ["Si", 0.0099, 0.9862, 0.6158], ["Si", 0.6987, 0.8845, 0.8587], ["O", 0.7696, 0.839, 0.5327], ["Si", 0.2845, 0.648, 0.5007], ["N", 0.8707, 0.9135, 0.9745], ["O", 0.0065, 0.9202, 0.8986], ["N", 0.0614, 0.5374, 0.9618], ["N", 0.5173, 0.1897, 0.8042], ["O", 0.4263, 0.9512, 0.8347], ["O", 0.5855, 0.4743, 0.546], ["Si", 0.5128, 0.5705, 0.5178], ["O", 0.0865, 0.9177, 0.7402], ["O", 0.5266, 0.3481, 0.8707], ["Si", 0.63, 0.1306, 0.513], ["O", 0.4821, 0.5783, 0.7293], ["Si", 0.3554, 0.5961, 0.9065], ["O", 0.407, 0.576, 0.651], ["Si", 0.5143, 0.0666, 0.8391], ["Si", 0.2481, 0.3592, 0.9162], ["Si", 0.0726, 0.7796, 0.4872], ["O", 0.9792, 0.9841, 0.6652], ["Si", 0.3878, 0.1366, 0.9271], ["O", 0.7063, 0.2349, 0.9073], ["Si", 0.2499, 0.084, 0.5974], ["O", 0.6648, 0.6389, 0.5955], ["N", 0.7816, 0.4174, 0.5967], ["O", 0.6165, 0.7953, 0.8867], ["Si", 0.0083, 0.4072, 0.941], ["N", 0.849, 0.9559, 0.7357], ["O", 0.0021, 0.3162, 0.9816], ["O", 0.2844, 0.7238, 0.595], ["O", 0.0575, 0.3443, 0.5864]]}, "definitions": "The barrier for holes is the channel's valence edge less the insulator's, and that for electrons is the insulator's conduction edge less the channel's. By our own rule, the glass's valence edge passes over one filled level for every 20 anions, which in oxides usually puts it 0.2 to 0.7 eV under the highest, and with nitrogen can put it further. Its conduction edge passes over up to as many empty levels that are spread over fewer than ten atoms.", "notes_on_the_results": {"why_null": "Most of this design's stacks have no gap, so charge can cross their interfaces and pin the line-up. The mean barriers are left null, as are those of each stack with no gap."}, "run_times": ["r²SCAN and HSE06 on the channel's crystal in our DFT code (8 atoms): 40 s on 16 vCPUs (AMD EPYC).", "melt, quench and vibrations of the glass with PET-MAD, 6 runs (121 atoms): 1,526 to 1,768 s each on 4 vCPUs (Intel Xeon).", "r²SCAN relaxation of the glass in our DFT code, 6 runs (121 atoms): 119 to 493 s each on 16 vCPUs (AMD EPYC, Intel Xeon).", "levels of the glass in our DFT code, once with HSE06 and twice with dielectric-dependent PBE0, 6 runs (121 atoms): 172 to 542 s each on 16 vCPUs (AMD EPYC, Intel Xeon).", "melt and quench of the insulator on the channel with PET-MAD, 10 runs (241 atoms): 733 to 1,378 s each on 16 vCPUs (AMD EPYC, Intel Xeon).", "r²SCAN relaxation of the stack in our DFT code, 10 runs (241 atoms): 123 to 526 s each on 16 vCPUs (AMD EPYC, Intel Xeon)."]}